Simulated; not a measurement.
{"title": "A matched pair for the selective deposition of HfO₂: HfCp₂Me₂, with pyridine as the inhibitor, on Cu(111) and on SiO₂", "precursor": "HfCp₂Me₂ [bis(cyclopentadienyl)dimethylhafnium]", "inhibitor": "pyridine", "co-reactant": "H₂O [water]", "series": ["Selective deposition: each precursor, after pyridine, on two surfaces. The first is bare Cu(111), and the second is amorphous SiO₂ with 4.1 OH per nm²", "Selective deposition: HfCp₂Me₂ [bis(cyclopentadienyl)dimethylhafnium], after each inhibitor, on two surfaces. The first is bare Cu(111), and the second is amorphous SiO₂ with 4.1 OH per nm²"], "method": "Plane-wave PAW DFT, on periodic slabs. Learned potentials quenched any glass and proposed the poses and paths, and r²SCAN+rVV10 refined the lowest, so it gives the structures, bond lengths and charges. The other functionals' energies are single points on those structures, with hybrids only where the slab has a gap. A lower pose or path may exist, and only a few sorts of first reaction were searched. On a layer those were up to three sorts at what is left of the surface, and one attack on the inhibitor.", "known_errors": "Such calculations failed our test of whether they predict a measured selectivity. A kinetic rule, which we fixed beforehand, turned their energies into a call of growth on one surface, on the other, or with no selectivity. It was right for 22 of 50 published cases (44%), where always saying “no selectivity” is right for 25. Of the 25 selective cases it got 6 and had 3 backwards, and it called 9 of the other 25 selective. Where all the functionals agreed it was right for 19 of 38. On 24 further cases it got 11, as does that same guess. This tests the slabs, the energies and that rule together, and says nothing of any one energy's accuracy. The simpler comparisons of rates that are given here weren't tested themselves, and neither they nor the methods' agreement should be read as a forecast of whether or where a film grows. Each surface is one small, ideal patch, which is taken to stay as it is. A rate is that of the most reactive site that was found, however scarce, so a face with few such sites can seem as reactive as one with many. Steps, grain boundaries, dirt, later reactions, the precursor's decomposition in the gas and the growth of nuclei are left out, so a ratio of first steps' rates isn't a film's selectivity. This method's transition states missed our check against measurements: r²SCAN+rVV10 put 18 of 19, mostly of small molecules on silicon and metals, lower against the gas than experiments do, and was off by 0.38 eV on average (76% of their mean size, or 3.7 decades in a rate at 250 °C), and rev-vdW-DF2 by 0.30 eV (59%). A second check judged r²SCAN+rVV10's mean errors by pass marks that we fixed beforehand. Its measurements are mostly of small molecules, and its desorptions mostly of weakly bound ones, near 200 K. The 55 free-energy barriers to desorption from metals were 22% off, mostly too high, which passes, but is no better than guessing one value for all (rev-vdW-DF2 was 30% off, mostly too low, and misses). Without Au and Ag r²SCAN+rVV10's error is 32%, which would miss. The 31 on bare oxides and graphite were 18% off, which passes (rev-vdW-DF2 was 29% off, and misses). The 20 prefactors of desorption were 1.5 decades off, mostly too high, which only just passes, but is no better than guessing one value for all. The 16 free-energy barriers to a first reaction on metals were 26% off, mostly too low, which misses (rev-vdW-DF2 was 26% off, mostly too low, and misses). The 14 free-energy barriers to a layer's decomposition on metals were 51% off, mostly too high, which misses, and is no better than guessing one value for all (rev-vdW-DF2 was 50% off, and misses). The worst was four times too high, in a perfect layer that left its fragments no free site, and 3 more layers gave no value. The 10 chances that a precursor reacts at a collision were 4.2 decades off, too high in 8, which misses, and is no better than guessing one value for all (rev-vdW-DF2 was 4.0 decades off, too high in 8, and misses). About half of those references are our estimates from the dose that saturates a face, whereas the calculation is for its best site. The 12 chances that H₂ or CH₄ reacts at a collision with a metal were 1.6 decades off, too high in 12, which passes (rev-vdW-DF2 was 1.0 decades off, too high in 10, and passes). The 43 full layers' densities were 27% off, which misses. On metals the outcome was right for 42 of 43 molecules that react on heating, and 18 of 27 that leave whole, which misses. Another 5 of its slowest cases hadn't ended. No rate was checked for a precursor of Mo, Ru or Hf, on a native oxide, or for any precursor on a layer. The SiO₂ slab isn't in its lowest form. The values here count from the slab as it was prepared, unless they say otherwise.", "definitions": "Energies are electronic ones, in eV, with no zero-point term. A binding energy, a top and a reaction energy count from the surface and the molecule apart, and are negative where they lie lower. A reaction's top is its highest saddle, or what stands in for one, and its products may lie higher still. Its barrier is that top above the whole molecule's bound state, as it's given. No barrier was searched between that state and the gas or a path's start, so the desorption barrier is taken as the binding's size. A reaction's values are those of the site where its path was followed, and its product may lie lower at another. A table of the fastest reaction's rates takes each method's own fastest at each temperature. But on a layer each reaction's way in from the gas was followed too, and gives the top where it's the harder step. A layer's loss counts from the intact layer, with any co-reactant apart. It's that of one of the better-held molecules, so a weaker one may go sooner, and the last ones later. A method that has no value for it is given r²SCAN+rVV10's in the fates. Those and the uptakes are a freshly dosed layer's, before any co-reactant. A star marks what is bound to the surface, and ·H a molecule or ligand that has taken up a hydrogen.", "rates": {"about": "Rates are by transition-state theory, from each named method's energies on r²SCAN+rVV10's structures, with a value for each temperature. The spread is the range of the methods' logarithms. rev-vdW-DF2 and optB88-vdW are close kin, so their agreement shows little. Gases are ideal, with their translation, rigid rotation, symmetry number and spin. Calculated vibrations are r²SCAN+rVV10's harmonic ones, of the whole molecule and of the surface's light atoms that it engages. A small imaginary one counts as real, and any under 50 cm⁻¹ is raised to that. Estimated vibrations come from a rule of ours, which turns a gas's rigid motions into soft vibrations and is fitted to calculated ones, so their prefactors are only typical ones. On 919 calculated states, most of them outside that fit, it misses the free energy's thermal part by 12% on average (about 13-fold in a rate at 280 °C), and by far more with bulky ligands, so it's shifted to match a like calculated state where there is one. For a bulky precursor that is bonded or reacting on an insulator's layer, that shift instead comes from fits of ours to how tightly its structure is held, made on about 4,000 calculated states. With each face left out in turn, they miss those states' thermal part by 5% on average (about threefold in a rate at 250 °C). They're less sure in the most crowded states, and at a top that is no saddle. On a conductor's layer the same fits are used, and are less sure, since they were made on insulators. They're corrected there by half of their mean miss on the clean face, for that precursor or else for others. Every site is taken to cover 0.2 nm², to match the calculated one, to ignore its neighbours and to trap each molecule that strikes it while it's empty. Desorption follows from that by detailed balance. “At once” marks a constant over kT/h, about 10¹³ s⁻¹, where this theory fails and no spread is given. A reaction's rate is how fast an unreacted site is converted for good, if that were its only reaction. A product can fall back until its by-product leaves, or until a further step uses it up, which is assumed to take a second. Only the time that a site spends unreacted is counted, so a rate can exceed that step's. A layer's group that leaves as a molecule counts as lost only once it's in the gas. An H atom that splits off an arriving molecule on a metal is assumed not to return. The rate includes the wait for a molecule, so it can't exceed the collisions, and methods that all reach that limit may still differ on the barrier. Tunnelling, other conformers and a weakly bound molecule's free gliding are left out, so the spread isn't the whole error. These are single steps on an ideal face, and not rates of growth.", "celsius": [150, 250, 350], "pressures_Pa": {"precursor": 10, "inhibitor": 100, "co-reactant": 100}}, "surfaces": {"Cu(111)": {"is": "bare Cu(111)", "work_function_eV": {"r²SCAN+rVV10": 4.93}}, "SiO₂": {"is": "amorphous SiO₂ with 4.1 OH per nm²", "note": "This is one patch of 1.5 nm² of one glass, whose sites differ from each other and from other patches'. It has strained small rings, and hollows about 5 Å deep.", "slab's_band_edges_from_the_vacuum_eV": {"r²SCAN+rVV10": {"highest_filled": -8.15, "lowest_empty": -1.93}, "HSE06-D3(BJ)": {"highest_filled": -9.09, "lowest_empty": -1.75}}}}, "precursor_on_the_clean_surfaces": {"Cu(111)": {"cell": "0.88 nm², 64 atoms before the gas, 4×4 k-points and 510 eV", "whole_molecule": {"held_by": "no bond or hydrogen bond, going by distances", "shortest_distances_Å": {"its H to the face's Cu": 1.99}, "bader_charge_of_the_bound_molecule_e": 0.03, "binding_energy_eV": {"r²SCAN+rVV10": -0.93, "rev-vdW-DF2": -0.69, "optB88-vdW": -0.87, "spread": "0.24 eV (26%)"}, "vibrations": "calculated", "desorption": {"log10_prefactor_per_second_at_250_C": 17.3, "log10_rate_constant_per_second": {"r²SCAN+rVV10": [7.1, 9.0, 10.4], "rev-vdW-DF2": [9.9, 11.3, 12.3], "optB88-vdW": [7.8, 9.7, 10.9], "spread": [2.8, 2.3, 1.9]}}}, "fastest_reaction_by_r²SCAN+rVV10_at_250_C": {"equation": "HfCp₂Me₂ → C₁₂H₁₅Hf* + H*, by C–H scission", "doubts": ["Some of these results are doubtful; see the notes after them."], "sort": "scission of one of its C–H bonds", "lengths_at_its_top_Å": {"C–H, parting": 1.7}, "bader_charge_of_the_gas's_atoms_at_its_end_e": -0.74, "reaction_energy_eV": {"r²SCAN+rVV10": -0.82, "rev-vdW-DF2": -0.26, "optB88-vdW": -0.34, "spread": "0.56 eV (68%)"}, "vibrations": "calculated", "log10_prefactor_per_second_at_250_C": 12.9, "notes_on_the_results": {"doubts": ["By r²SCAN+rVV10 at 250 °C its H could return within a second, so its rate holds only if that H is carried off.", "Its reaction energy is that of a lower form of the product, to which no way was calculated."]}}, "other_reactions": [{"equation": "HfCp₂Me₂ → HfC₁₁H₁₃* + CH₃*", "doubts": ["Some of these results are doubtful; see the notes after them."], "r²SCAN+rVV10": {"reaction_energy_eV": -0.92}, "notes_on_the_results": {"doubts": ["Its top is a constrained structure, and no saddle.", "At 250 °C its product mostly falls back.", "On its path the molecule comes near its periodic image, so the values include that contact."]}}, {"equation": "HfCp₂Me₂ → Hf(C₅H₅)₂Me* + Me*", "doubts": ["Its top is the highest structure on the lowest way through all that DFT's search calculated, and may be no true saddle.", "Some of these results are doubtful; see the notes after them."], "r²SCAN+rVV10": {"reaction_energy_eV": -0.95}, "notes_on_the_results": {"doubts": ["At 250 °C its product mostly falls back.", "Its top has no imaginary vibration among the atoms that were moved, so it's very flat, or needs more of the face to move."]}}, {"equation": "HfCp₂Me₂ → Hf(C₅H₅)Me₂* + C₅H₅*", "doubts": ["Some of these results are doubtful; see the notes after them."], "r²SCAN+rVV10": {"reaction_energy_eV": -0.96}, "notes_on_the_results": {"doubts": ["At 250 °C its product mostly falls back.", "On its path the molecule comes near its periodic image, so the values include that contact."]}}]}, "SiO₂": {"cell": "1.45 nm², 101 atoms before the gas, 1×1 k-points and 540 eV", "whole_molecule": {"held_by": "no bond or hydrogen bond, going by distances", "shortest_distances_Å": {"its C to the face's H": 2.1}, "bader_charge_of_the_bound_molecule_e": 0.06, "binding_energy_eV": {"r²SCAN+rVV10": -1.2, "rev-vdW-DF2": -1.09, "optB88-vdW": -1.44, "HSE06-D3(BJ)": -1.35, "ωB97M-V": -1.3, "spread": "0.35 eV (29%)"}, "vibrations": "calculated", "desorption": {"log10_prefactor_per_second_at_250_C": 18.1, "log10_rate_constant_per_second": {"r²SCAN+rVV10": [5.3, 7.8, 9.4], "rev-vdW-DF2": [6.6, 8.9, 10.3], "optB88-vdW": [2.4, 5.5, 7.5], "HSE06-D3(BJ)": [3.4, 6.3, 8.2], "ωB97M-V": [4.1, 6.8, 8.6], "spread": [4.2, 3.4, 2.8]}}}, "fastest_reaction_by_r²SCAN+rVV10_at_250_C": {"equation": "O–H* + HfCp₂Me₂ → O–Hf(C₅H₅)₂Me* + CH₄", "doubts": ["Some of these results are doubtful; see the notes after them."], "sort": "exchange of its Me with the face's O–H", "lengths_at_its_top_Å": {"O–H, parting": 1.31, "Hf–C, parting": 2.43, "H–C, forming": 1.32, "Hf–O, forming": 3.58}, "reaction_energy_with_the_by_product_in_the_gas_eV": {"r²SCAN+rVV10": -2.51, "rev-vdW-DF2": -2.42, "optB88-vdW": -2.74, "HSE06-D3(BJ)": -2.58, "ωB97M-V": -2.59, "spread": "0.32 eV (13%)"}, "desorption_barrier_of_the_by_product_eV": {"r²SCAN+rVV10": 0.16, "rev-vdW-DF2": 0.15, "optB88-vdW": 0.22, "HSE06-D3(BJ)": 0.18, "ωB97M-V": 0.18, "spread": "0.07 eV (44%)"}, "vibrations": "calculated", "log10_prefactor_per_second_at_250_C": 12.4, "notes_on_the_results": {"doubts": ["Another proposed path, which might be lower, came to nothing in DFT."]}}, "other_reactions": [{"equation": "O–H* + HfCp₂Me₂ → O–Hf(C₅H₅)Me₂* + CpH", "doubts": ["Some of these results are doubtful; see the notes after them."], "r²SCAN+rVV10": {"reaction_energy_with_the_by_product_in_the_gas_eV": -0.49}, "notes_on_the_results": {"doubts": ["Its saddle is very loose, or another motion's."]}}]}}, "inhibitor_on_the_clean_surfaces": {"Cu(111)": {"cell": "0.88 nm², 64 atoms before the gas, 4×4 k-points and 510 eV", "whole_molecule": {"held_by": "1 bond between its N and the face's Cu", "shortest_distances_Å": {"its N to the face's Cu": 2.07}, "bader_charge_of_the_bound_molecule_e": 0.04, "binding_energy_eV": {"r²SCAN+rVV10": -0.98, "rev-vdW-DF2": -0.78, "optB88-vdW": -0.84, "spread": "0.20 eV (20%)"}, "vibrations": "calculated", "desorption": {"log10_prefactor_per_second_at_250_C": 16.4, "log10_rate_constant_per_second": {"r²SCAN+rVV10": [6.1, 8.1, 9.4], "rev-vdW-DF2": [8.5, 10.0, 11.0], "optB88-vdW": [7.7, 9.4, 10.5], "spread": [2.4, 1.9, 1.6]}}}, "fastest_reaction_by_r²SCAN+rVV10_at_250_C": {"equation": "pyridine → C₅H₄N* + H*, by C–H scission", "doubts": ["Some of these results are doubtful; see the notes after them."], "sort": "scission of one of its C–H bonds", "lengths_at_its_top_Å": {"C–H, parting": 1.57}, "bader_charge_of_the_gas's_atoms_at_its_end_e": -0.69, "reaction_energy_eV": {"r²SCAN+rVV10": -0.76, "rev-vdW-DF2": -0.35, "optB88-vdW": -0.32, "spread": "0.44 eV (58%)"}, "vibrations": "calculated", "log10_prefactor_per_second_at_250_C": 12.6, "notes_on_the_results": {"doubts": ["By r²SCAN+rVV10 at 250 °C its H could return within a second, so its rate holds only if that H is carried off."]}}}, "SiO₂": {"cell": "1.45 nm², 101 atoms before the gas, 1×1 k-points and 540 eV", "whole_molecule": {"held_by": "1 hydrogen bond between its N and the face's H", "shortest_distances_Å": {"its N to the face's H": 1.55}, "bader_charge_of_the_bound_molecule_e": 0.1, "binding_energy_eV": {"r²SCAN+rVV10": -1.17, "rev-vdW-DF2": -1.15, "optB88-vdW": -1.32, "HSE06-D3(BJ)": -1.28, "ωB97M-V": -1.12, "spread": "0.20 eV (17%)"}, "vibrations": "calculated", "desorption": {"log10_prefactor_per_second_at_250_C": 16.7, "log10_rate_constant_per_second": {"r²SCAN+rVV10": [3.8, 6.3, 7.9], "rev-vdW-DF2": [4.1, 6.5, 8.1], "optB88-vdW": [2.1, 4.9, 6.8], "HSE06-D3(BJ)": [2.5, 5.3, 7.1], "ωB97M-V": [4.4, 6.7, 8.3], "spread": [2.3, 1.8, 1.5]}}}, "reactions": "None was found, of the sorts that are searched."}}, "inhibitor_layers": {"Cu(111)": {"form": "a layer of C₅H₄N from pyridine, held by N–Cu and C–Cu bonds (pyridine → C₅H₄N* + ½ H₂)", "molecules_in_the_cell": 7, "molecules_per_nm2": 4.7, "height_Å": 5.3, "bonds_to_the_face": {"C–Cu": {"for_each_molecule": 1.7, "mean_Å": 2.06}, "N–Cu": {"for_each_molecule": 1.0, "mean_Å": 2.0}}, "share_of_the_face_hidden_from_above": 0.95, "widest_opening_from_above_Å": 1.0, "widest_opening_with_one_missing_Å": 2.7, "energy_of_adding_the_first_eV": {"r²SCAN+rVV10": -0.44, "rev-vdW-DF2": -0.2, "optB88-vdW": -0.22, "spread": "0.24 eV (55%)"}, "loss_by_H₂O": {"equation": "C₅H₄N* + H₂O → pyridine + OH*", "doubts": ["Some of these results are doubtful; see the notes after them."], "reaction_energy_with_the_by_product_in_the_gas_eV": {"r²SCAN+rVV10": 0.17, "rev-vdW-DF2": 0.15, "optB88-vdW": 0.19, "spread": "0.04 eV (24%)"}, "vibrations": "calculated", "log10_rate_per_molecule_per_second": {"r²SCAN+rVV10": [-5.6, -4.2, -3.2], "rev-vdW-DF2": [-6.6, -5.0, -3.9], "optB88-vdW": [-5.8, -4.3, -3.3], "spread": [1.0, 0.8, 0.7]}, "notes_on_the_results": {"doubts": ["A stretch of its way has no located saddle, and a higher one may lie there."]}}, "notes_on_the_results": {"doubts": ["At 200 °C, with the inhibitor at 100 Pa and what it gives off at 0.1 Pa, this layer's free energy is about 0.8 eV a cell above that of a layer of 2 molecules, by r²SCAN+rVV10 and a lone molecule's thermal terms. So it would fill only with more of the inhibitor, or less of that gas."]}}, "SiO₂": {"form": "a layer of whole pyridine molecules (pyridine → pyridine*)", "doubts": ["Some of these results are doubtful; see the notes after them."], "molecules_in_the_cell": 3, "molecules_per_nm2": 2.1, "height_Å": 2.8, "hydrogen_bonds": {"the face's O–H to its N": {"for_each_molecule": 1.0, "mean_Å": 1.63}}, "share_of_the_face_hidden_from_above": 0.55, "widest_opening_from_above_Å": 5.6, "widest_opening_with_one_missing_Å": 5.7, "face's_protons_left_in_the_cell": {"O–H": 6}, "energy_of_adding_the_first_eV": {"r²SCAN+rVV10": -1.17, "rev-vdW-DF2": -1.15, "optB88-vdW": -1.32, "HSE06-D3(BJ)": -1.28, "ωB97M-V": -1.12, "spread": "0.20 eV (17%)"}, "notes_on_the_results": {"doubts": ["By r²SCAN+rVV10 this form wouldn't be taken up in 100 s at 100 Pa and then stay for a second, between 100 and 300 °C, so the layer may not form.", "The layer that we call full hides 55% of the face, not counting the face's own groups, and has an opening 5.6 Å wide. One more molecule can be added, and only our criterion on its energy stops the layer there."]}}}, "precursor_on_a_full_layer": {"Cu(111)": {"note": "These take the layer as given, though r²SCAN+rVV10 doesn't show it to stay at 350 °C.", "cell": "1.48 nm², with 178 atoms in the slab and its layer, 2×2 k-points and a cutoff of 510 eV", "not_searched": ["The clean face's reaction HfCp₂Me₂ → C₁₂H₁₅Hf* + H*, by C–H scission wasn't searched here.", "The clean face's reaction HfCp₂Me₂ → Hf(C₅H₅)Me₂* + C₅H₅* wasn't searched here.", "The products of scission of its Hf–Me bond didn't keep their bonds as DFT relaxed them."], "whole_molecule": {"held_by": "no bond or hydrogen bond, going by distances", "shortest_distances_Å": {"its Hf to an inhibitor's H": 3.42}, "height_of_its_Hf_above_the_undisturbed_layer's_highest_heavy_atom_Å": 4.0, "bader_charge_of_the_bound_molecule_e": -0.01, "binding_energy_eV": {"r²SCAN+rVV10": -0.62, "rev-vdW-DF2": -0.54, "optB88-vdW": -0.77, "spread": "0.23 eV (37%)"}, "vibrations": "estimated", "desorption": {"log10_prefactor_per_second_at_250_C": 17.8, "log10_rate_constant_per_second": {"r²SCAN+rVV10": [11.8, 12.9, "at once"], "rev-vdW-DF2": [12.7, "at once", "at once"], "optB88-vdW": [9.9, 11.5, 12.5], "spread": [2.8, null, null]}}}}, "SiO₂": "It wasn't calculated, since this layer isn't shown to stay at any of these temperatures, by any of the methods."}, "precursor_on_a_layer_with_one_molecule_missing": {"Cu(111)": {"note": "These take the layer as given, though r²SCAN+rVV10 doesn't show it to stay at 350 °C.", "cell": "1.48 nm², with 168 atoms in the slab and its layer, 2×2 k-points and a cutoff of 510 eV", "not_searched": ["The clean face's reaction HfCp₂Me₂ → C₁₂H₁₅Hf* + H*, by C–H scission wasn't searched here.", "The clean face's reaction HfCp₂Me₂ → Hf(C₅H₅)Me₂* + C₅H₅* wasn't searched here."], "whole_molecule": {"held_by": "no bond or hydrogen bond, going by distances", "shortest_distances_Å": {"its Hf to an inhibitor's H": 3.34}, "height_of_its_Hf_above_the_undisturbed_layer's_highest_heavy_atom_Å": 2.6, "bader_charge_of_the_bound_molecule_e": -0.02, "binding_energy_eV": {"r²SCAN+rVV10": -0.73, "rev-vdW-DF2": -0.6, "optB88-vdW": -0.89, "spread": "0.29 eV (40%)"}, "vibrations": "estimated", "desorption": {"log10_prefactor_per_second_at_250_C": 17.8, "log10_rate_constant_per_second": {"r²SCAN+rVV10": [10.5, 11.9, 12.8], "rev-vdW-DF2": [12.0, "at once", "at once"], "optB88-vdW": [8.5, 10.3, 11.5], "spread": [3.5, null, null]}}}, "other_reactions": [{"equation": "[C₅H₄N]* + HfCp₂Me₂ → Me* + [C₅H₄N]Hf(C₅H₅)₂Me*, where the inhibitor's group is in square brackets", "doubts": ["Some of these results are doubtful; see the notes after them."], "r²SCAN+rVV10": {"reaction_energy_eV": 1.04}, "notes_on_the_results": {"doubts": ["At 250 °C its product mostly falls back.", "Its saddle wasn't followed down to the reactants and the products."]}}]}, "SiO₂": "It wasn't calculated, since this layer isn't shown to stay at any of these temperatures, by any of the methods."}, "comparison": {"about": "These are calculated steps on ideal slabs, and no forecast of whether or where a film grows, even where the methods agree. A rule that we built on such steps called 22 of 50 published cases of selective deposition rightly (44%), where always saying “no selectivity” gets 25. What follows comes from the same states as the rates above. The precursor's uptake is how often an empty site gains it for at least a second. Where the bound molecule stays that long, every collision is assumed to count, less any that a calculated saddle before that state turns back. Otherwise it's the collisions times the chance of its likeliest reaction that leaves its central atom there. It has a range where a product can fall back or carry that atom off, or where the whole molecule, if it ignored its neighbours, would fill most sites but leaves within a second, as the further step that uses that state up takes a second or no time. Where r²SCAN+rVV10 has a by-product leave within that second, its calculated exit is the further step, and gives no range. By our own criterion the inhibitor stays where a lone molecule takes the layer's form within 100 s at 100 Pa, and then can't return to the gas within a second. A form that loses an H to a metal, or an acidic one to a bare metallic nitride's N or a metal's adsorbed O (whose hop to the metal is assumed), stays instead unless it's over 0.2 eV uphill in free energy, with that H adsorbed or gone as H₂ at 0.1 Pa, and always where we lack the H's energy. The layer is then taken to be complete, unless heat removes one of its molecules, or takes one over the top of a scission on a metal (other than a β hydrogen's), within a second, which may only thin it, and the precursor then has no rate. Nor has it where a form that wouldn't last crosses such a top, or loses one of two fragments other than H, sooner than it returns to the gas. Otherwise, where no form stays the surface is taken to be clean, though a few molecules may still break there, and where only another form does, whose layer wasn't calculated, the precursor has no rate. A layer is full by our own cut-off on what a further molecule gains, and a missing molecule's site is as it was before the inhibitor came. Further bonds, cross-links and reactions of a molecule's leftover ligands are left out, and only a few sorts of loss were searched. A form that has given off a by-product is assumed not to return, though on a hydroxylated oxide it might, by taking a neighbouring OH's proton.", "the_inhibitor's_fate": {"Cu(111)": {"note": "These leave out its decomposition, which has no calculated rate.", "r²SCAN+rVV10": ["stays but may not fill its layer", "stays only if its by-product can't return", "doesn't stay"], "rev-vdW-DF2": ["doesn't stay", "doesn't stay", "doesn't stay"], "optB88-vdW": ["doesn't stay", "doesn't stay", "doesn't stay"]}, "SiO₂": {"r²SCAN+rVV10": ["doesn't stay", "doesn't stay", "doesn't stay"], "rev-vdW-DF2": ["doesn't stay", "doesn't stay", "doesn't stay"], "optB88-vdW": ["doesn't stay", "doesn't stay", "doesn't stay"], "HSE06-D3(BJ)": ["doesn't stay", "doesn't stay", "doesn't stay"], "ωB97M-V": ["doesn't stay", "doesn't stay", "doesn't stay"]}}, "log10_of_the_precursor's_uptake_on_Cu(111)_over_that_on_SiO₂": {"without the inhibitor": {"r²SCAN+rVV10": ["-6.3 to -2.3", "-5.9 to -3.0", "-5.4 to -3.1"], "rev-vdW-DF2": ["-10.5 to -6.8", "-9.3 to -6.6", "-8.2 to -6.1"], "optB88-vdW": ["-9.4 to -5.5", "-8.5 to -5.6", "-7.8 to -5.6"], "spread": [4.5, 3.6, 3.0]}}, "at_250_C": {"the inhibitor": "By r²SCAN+rVV10, on Cu(111) the inhibitor stays only if its by-product can't return, and on SiO₂ it doesn't stay. On Cu(111) the layer's form lasts only if the H that it loses is carried off. On Cu(111) the full layer's free energy is about 1.2 eV a cell above that of the clean face, with its by-product at 0.1 Pa, so it may not fill. On Cu(111) no rate is given for the layer's loss by heat. By rev-vdW-DF2 and optB88-vdW, on Cu(111) it doesn't stay.", "without the inhibitor": "By r²SCAN+rVV10, on Cu(111) the precursor is taken up by reacting (HfCp₂Me₂ → C₁₂H₁₅Hf* + H*, by C–H scission), at about 10^-2 s⁻¹, or at very roughly 10^1 s⁻¹ if the product of another path (HfCp₂Me₂ → Hf(C₅H₅)₂Me* + Me*), which can fall back, is used up at once. On Cu(111) that holds only if the H that it loses doesn't return, which is unlikely unless it reacts further, as the step is uphill in free energy even with that H gone as H₂. On SiO₂ the precursor is taken up by reacting (O–H* + HfCp₂Me₂ → O–Hf(C₅H₅)₂Me* + CH₄), at about 10^4 s⁻¹. Its calculated uptake is at least tenfold faster on SiO₂ by all 3 methods."}}, "run_times": {"about": "Measured hours of all the calculations that this pair draws on, most of which other records share. A card is a GPU.", "programs": ["dft", "dft", "PET-MAD-S 1.6.0", "dft-python", "simple-dftd3 1.7"], "r²SCAN+rVV10": {"core_hours": 2178.57, "card_hours": 0.28}, "rev-vdW-DF2": {"core_hours": 226.92}, "optB88-vdW": {"core_hours": 293.89}, "HSE06-D3(BJ)": {"core_hours": 0.26, "card_hours": 0.1}, "ωB97M-V": {"core_hours": 0.67, "card_hours": 0.22}, "searches, and other runs": {"core_hours": 698.11, "card_hours": 0.2}}}